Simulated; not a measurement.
{"material": "A free film of β (C2/m) Ga2O3 with (100) faces, 6 layers of cations thick, at -2% biaxial strain, bare", "series": ["A free film of β (C2/m) Ga2O3 with (100) faces, 6 layers of cations thick, bare. What changes is the strain."], "method": "Plane-wave PAW DFT in VASP 6.6.1, with static nuclei and a 600 eV cutoff, on a neutral periodic film of Ga12O18 with 14 Å of vacuum and a dipole correction. It was cut from the crystal's r²SCAN+rVV10 structure (indexed on a cell of 12.246, 3.042 and 5.813 Å at 90.0°, 103.8° and 90.0°), with a face of 2.981 × 5.697 Å at 90.0°. Energies are on a 3×3 k-mesh that is shifted off Γ. Levels are on a 6×4 one with Γ, which can miss a band's edge, and so are HSE06's energies, as differences from r²SCAN+rVV10's. One-shot HSE06 is HSE06's energy and levels on r²SCAN+rVV10's orbitals, without self-consistency. There is no vibrational energy, substrate or electrode. The learned potential PET-MAD, with an electrostatic term of ours, relaxed 278 arrangements of a face on 2 cuts between the layers of cations, with the inside held, and then 10 whole films. It also relaxed 1 start made from the forms that like films take at another thickness or strain, in a smaller cell or in a like compound. With steps from PET-MAD, r²SCAN+rVV10 relaxed 1 structure. No larger cell was searched, and no other phase unless this film or a like one fell into it. Every atom was free, with no symmetry. The other functionals' values are single points on that structure and on its crystal's. By our own marks, a film keeps its phase if at most a twentieth of its middle layers' bonds break, as few are new, and as vectors they lie within 0.35 Å of the crystal's on average. A bond that moves by over 1.2 Å counts as broken.", "known_errors": ["r²SCAN+rVV10's bare surface energies, as means over Wulff shapes, against 17 measured on oxides, nearly all by calorimetry on powders: 28% off on average (our mark is 25%), and 7 are too large in size; the changes between them are 79% off (mark 50%), and 37 of 49 go the right way. This missed our marks. The measurements disagree too: monoclinic ZrO2 has 3.45 J/m² by its heat of solution (Radha et al., 2009), and 1.93 by that of adsorbing water (Drazin and Castro, 2015).", "r²SCAN+rVV10's shifts of the outer atoms, against 18 from diffraction on TiO2, Al2O3, MgO and ZnO: 64% off on average (our mark is 40%), and 12 are too large in size; 16 of 18 have the right sign. This missed our marks.", "The crystals' ionisation energies in HSE06, one-shot or self-consistent, against 9 from photoemission on oxides and GaN: 7% off on average (our mark is 10%), and 3 are too large in size; the changes between them are 71% off (mark 50%), and 24 of 27 go the right way. This missed our marks.", "A search with twice the effort, from another seed, found a lower form, by over 0.02 J/m², in 0 of 40 bare films that keep their phase. The largest gain was 0.00 J/m², or 0% of their mean surface energy.", "The records give the forms so found, but a film with no such start may have missed as much.", "In PBEsol, Quantum ESPRESSO's energies for each area differ from VASP's by 1.1% on average, in 82 of our bare films.", "On average over the 11 of our bare Ga2O3 films that had both, one-shot HSE06 differs from self-consistent HSE06 by 0.3% in the energy for each area, +0.09 eV (+1.2%) in the ionisation energy and +0.02 eV (+0.5%) in the gap."], "thickness_at_the_crystal's_density_nm": 1.83, "r²SCAN+rVV10_phase": "Of the 28 bonds that its middle has as cut, it has broken 0, and it has made 0 new. As vectors they lie 0.03 Å from the crystal's. The coordination there is 4.9. So it keeps its phase.", "energies": {"about": "The film's energy over that of its crystal under the same strain, for the area of its two faces, so it's their mean.", "surface_energy_J_per_m2": {"r²SCAN+rVV10": 0.822, "r²SCAN": 0.601, "PBEsol": 0.517, "LDA": 0.7, "one-shot HSE06": 0.459, "spread_as_percent_of_the_main_value": 44}, "the_compound's_usual_phase": "β (C2/m)", "the_film's_energy_over_that_phase's_crystal_meV_per_cation": {"r²SCAN+rVV10": 161.6, "r²SCAN": 126.8, "PBEsol": 109.1, "LDA": 126.8, "one-shot HSE06": 98.9}, "its_own_crystal's_part_of_that_meV_per_cation": {"r²SCAN+rVV10": 16.4, "r²SCAN": 20.6, "PBEsol": 17.7, "LDA": 3.1, "one-shot HSE06": 17.8}}, "r²SCAN+rVV10_stress": {"about": "The film's stress beyond its crystal's, as the mean of its two faces. It's positive where a face would shrink, and x is along the cell's first axis.", "surface_stress_N_per_m": {"xx": 3.04, "yy": 0.94, "xy": 0.0}, "the_crystal's_own_GPa": {"xx": -6.04, "yy": -4.68, "xy": 0.0}}, "levels_eV": {"the_top's_vacuum_over_the_bottom's": {"r²SCAN+rVV10": 0.0, "r²SCAN": 0.0, "PBEsol": 0.0, "LDA": 0.0}, "about_the_edges": "Against the vacuum beside each face. The film's own edges are its last filled and first empty levels, wherever in the film they lie. The crystal's edges are those of the bulk, placed by the mean potential at the middle layers' cations, so they leave out surface states and confinement.", "the_film's_own_edges": {"r²SCAN+rVV10": {"top": {"ionisation_energy": 7.38, "electron_affinity": 4.36}, "bottom": {"ionisation_energy": 7.38, "electron_affinity": 4.36}, "gap": 3.02}, "one-shot HSE06": {"top": {"ionisation_energy": 8.22, "electron_affinity": 4.03}, "bottom": {"ionisation_energy": 8.23, "electron_affinity": 4.03}, "gap": 4.19}}, "the_crystal's_edges": {"r²SCAN+rVV10": {"top": {"ionisation_energy": 7.38, "electron_affinity": 4.35}, "bottom": {"ionisation_energy": 7.38, "electron_affinity": 4.35}, "gap": 3.03}, "one-shot HSE06": {"top": {"ionisation_energy": 8.22, "electron_affinity": 4.01}, "bottom": {"ionisation_energy": 8.22, "electron_affinity": 4.01}, "gap": 4.21}}}, "r²SCAN+rVV10_structure": {"about": "Coordinations are Hoppe's effective ones, with their weighted bond lengths. An anion's charge is Bader's, with its hydrogens'. A face's anions are those down to 1.2 Å under its outer layer of cations.", "space_group_within_0.05_A": "P2/m", "its_cut_leaves_two_like_faces": true, "the_crystal": {"coordination": 4.9, "bond_A": 1.921, "bader_charge_e": 1.96, "anions": ["4 O on 3 cations at 1.88 Å, -1.30 e", "2 O on 4 cations at 2.00 Å, -1.31 e"]}, "layers_of_cations_from_the_top": {"coordination": [4.5, 4.9, 4.9, 4.9, 4.9, 4.5], "bond_A": [1.907, 1.917, 1.921, 1.921, 1.917, 1.907], "bader_charge_e": [1.93, 1.96, 1.96, 1.96, 1.96, 1.93]}, "spacings_between_them_A": [3.01, 3.05, 3.013, 3.05, 3.01], "their_changes_from_the_crystal's_percent": [-0.3, -0.8, -0.1, -0.8, -0.3], "each_face's_anions_and_any_foreign_ones_inside": {"top": ["2 O on 3 cations at 1.93 Å, -1.28 e"], "bottom": ["2 O on 3 cations at 1.93 Å, -1.28 e"]}, "cell_A": [[2.981, 0.0, 0.0], [0.0, 5.697, 0.0], [0.0, 0.0, 30.4]], "fractional_positions": {"O": "0.9990 0.9981 0.7691; 0.9990 0.5591 0.7684; 0.4990 0.2760 0.7017; 0.4991 0.7832 0.6974; 0.9991 0.5018 0.6327; 0.9991 0.0520 0.6304; 0.4992 0.2531 0.5694; 0.4992 0.7995 0.5668; 0.9993 0.5193 0.5005; 0.9992 0.0325 0.4995; 0.4992 0.7521 0.4332; 0.4992 0.2985 0.4306; 0.9992 0.4997 0.3696; 0.9991 0.0499 0.3673; 0.4992 0.7686 0.3026; 0.4991 0.2757 0.2983; 0.9991 0.9926 0.2316; 0.9991 0.5536 0.2309", "Ga": "0.4990 0.7790 0.7600; 0.9990 0.2776 0.7378; 0.9991 0.7773 0.6627; 0.4991 0.2906 0.6371; 0.9992 0.0136 0.5635; 0.4993 0.5251 0.5356; 0.4993 0.0265 0.4644; 0.9992 0.5379 0.4365; 0.4992 0.2611 0.3629; 0.9992 0.7744 0.3373; 0.9991 0.2740 0.2622; 0.4991 0.7727 0.2400"}}, "run_times": ["a crystal's r²SCAN+rVV10 relaxation in VASP, with steps from PET-MAD, 2 runs (10 atoms): 616 to 699 s each on 16 vCPUs (AMD EPYC).", "a search of the faces with the learned potential PET-MAD, 2 runs (30 atoms): 138 to 167 s each on 16 vCPUs (AMD EPYC, Intel Xeon).", "a film's r²SCAN+rVV10 relaxation in VASP, with steps from PET-MAD (30 atoms): 643 s on 16 vCPUs (AMD EPYC).", "relaxations with the learned potential PET-MAD (30 atoms): 26 s on 8 vCPUs (AMD EPYC).", "a film's single points in VASP, in r²SCAN+rVV10, r²SCAN, PBEsol and the LDA, with Bader's charges by critic2 (30 atoms): 2,160 s on 16 vCPUs (AMD EPYC).", "a film's one-shot HSE06 single point in VASP, after one in r²SCAN+rVV10 (30 atoms): 1,762 s on 16 vCPUs (AMD EPYC).", "a crystal's single points in VASP, in r²SCAN+rVV10, r²SCAN, PBEsol and the LDA, with Bader's charges by critic2, 2 runs (10 atoms): 304 to 312 s each on 8 vCPUs (AMD EPYC, Intel Xeon).", "a crystal's one-shot HSE06 single point in VASP, after one in r²SCAN+rVV10, 3 runs (10 atoms): 302 to 464 s each on 16 vCPUs (AMD EPYC).", "a crystal's single points in VASP, in r²SCAN+rVV10, r²SCAN, PBEsol and the LDA, with Bader's charges by critic2 (10 atoms): 281 s on 16 vCPUs (Intel Xeon)."]}